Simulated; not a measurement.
{"formula": "Ti3ZnN", "space_group": "Pm-3m", "property": "plasma frequency and Fermi velocity", "method": {"name": "r²SCAN", "program": "The DFT code and BoltzTraP2 26.3.1", "known_error": "In our tests on 28 metals, its plasma frequencies missed the measured ones by 13% in the median and were mostly too high, most of all in the magnets Fe and FeSn, at 1.7 and 2.6 times the measured."}, "notes": ["BoltzTraP2 interpolated the bands from 140 irreducible k-points. The sums over the Fermi surface are at 300 K, without spin–orbit coupling. The plasma frequency is Drude's, unscreened. All electrons are taken to have one mean free path λ, which isn't calculated. Correlations that make electrons heavier are left out."], "structure": {"cell": {"a": 4.086}, "sites": [["Ti", "3c", 0, 0.5, 0.5], ["Zn", "1a", 0, 0, 0], ["N", "1b", 0.5, 0.5, 0.5]], "relaxed_in": "r²SCAN", "starting_structure": "a calculated one from the Alexandria database"}, "values": {"plasma_frequency_eV": 3.12, "rms_fermi_velocity_1e5_m_per_s": 2.9, "resistivity_times_mean_free_path_1e-16_ohm_m2": 14.9}, "ground_state": {"method": "r²SCAN", "program": "dft", "energy_above_hull_meV_per_atom": 23, "magnetic_order": "none"}, "notes_on_the_results": {"notes": ["On their own k-mesh, these sums have 0.60 states per eV and atom at the Fermi level.", "The remaining notes are on the crystal's structure and ground state.", "The crystal lies 23 meV per atom above another structure of this formula, one from the Materials Project in space group Cmcm."]}, "run_times": {"this_property": ["r²SCAN single point with band energies, 3 runs (5 atoms, 686 k-points): from 7 s (bands at 55 k-points) to 12 s (bands at 320 k-points) on 4 vCPUs (AMD EPYC), summing to 28 s.", "BoltzTraP2, band interpolation and Boltzmann transport, 2 runs (5 atoms, 6 bands): 3 s (55 irreducible k-points) and 4 s (140 irreducible k-points) on 4 vCPUs (Intel Xeon).", "Together these used 2.3 vCPU-minutes."]}}